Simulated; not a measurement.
{"formula": "Ge3TeSe2", "space_group": "P3m1", "property": "electronic permittivity and Born charges", "method": {"name": "HSE06 perturbation theory, with the ions held, on the structure from r²SCAN+rVV10", "program": "dft", "known_error": "In our tests of HSE06 on 19 crystals without moments, the electronic permittivity was typically 2% from the measured one, and at worst 35% too low."}, "notes": ["Those differ slightly, which adds to the error of any difference between the runs, and can by itself fail a check.", "The indices and the reflectance, at normal incidence, hold well below the gap and above the vibrations, and the polarisability is by Clausius and Mossotti's relation. A single permittivity is a mean over directions, and the single index and the reflectance follow from the mean electronic permittivity. The principal indices are listed lowest first, and the birefringence is their spread.", "Tensors have x along a and y in the plane of a and b, and a Born tensor is that of the atom at its site's listed position, with a row for each direction of the field. An element's sites are numbered in the structure's order.", "The structure's stability wasn't tested in HSE06.", "The values leave out spin–orbit coupling.", "The remaining notes are on the crystal's structure and ground state.", "Without spin–orbit coupling, a narrow gap in r²SCAN+rVV10 of a compound of Sb, Te, Hg or Tl can be too wide as well as too narrow.", "With spin–orbit coupling a gap in r²SCAN+rVV10 is usually too narrow, so it needn't be nearer the real one than the gap without."], "caution": "Some of these results are doubtful; see the notes after them.", "structure": {"cell": {"a": 4.007, "c": 10.456}, "sites": [["Ge", "1a", 0, 0, 0], ["Ge", "1b", "1/3", "2/3", 0.323], ["Ge", "1c", "2/3", "1/3", 0.6801], ["Te", "1a", 0, 0, 0.4702], ["Se", "1b", "1/3", "2/3", 0.8038], ["Se", "1c", "2/3", "1/3", 0.1246]], "relaxed_in": "r²SCAN+rVV10", "starting_structure": "a calculated one from the Open Quantum Materials Database"}, "values": {"electronic_permittivity": 25.5, "refractive_index": 5.05, "principal_refractive_indices": [4.759, 5.183, 5.183], "birefringence": 0.425, "reflectance_below_the_gap": 0.448, "electronic_polarisability_Å3_per_formula_unit": 30.9, "electronic_permittivity_tensor": [[26.9, 0, 0], [0, 26.9, 0], [0, 0, 22.6]], "born_charges_e": [{"site": "Ge1", "mean": 4.31, "tensor": [[4.98, 0, 0], [0, 4.98, 0], [0, 0, 2.97]]}, {"site": "Ge2", "mean": 4.04, "tensor": [[4.37, 0, 0], [0, 4.37, 0], [0, 0, 3.4]]}, {"site": "Ge3", "mean": 4.49, "tensor": [[5.31, 0, 0], [0, 5.31, 0], [0, 0, 2.86]]}, {"site": "Te", "mean": -3.79, "tensor": [[-4.18, 0, 0], [0, -4.18, 0], [0, 0, -3.01]]}, {"site": "Se1", "mean": -4.57, "tensor": [[-5.34, 0, 0], [0, -5.34, 0], [0, 0, -3.02]]}, {"site": "Se2", "mean": -4.49, "tensor": [[-5.14, 0, 0], [0, -5.14, 0], [0, 0, -3.19]]}]}, "ground_state": {"method": "r²SCAN+rVV10", "program": "dft", "energy_above_hull_meV_per_atom": 55, "magnetic_order": "none"}, "notes_on_the_results": {"notes": ["Where the gap without exact exchange is narrow or closed, as it is here, HSE06's electronic permittivity can be far off."]}, "run_times": {"this_property": ["HSE06 single point (6 atoms, 72 k-points): 17 s on 16 vCPUs (AMD EPYC).", "HSE06 DFPT permittivity and Born charges with their ground state (6 atoms, 72 k-points): 4.4 min on 16 vCPUs (AMD EPYC).", "HSE06 DFPT permittivity and Born charges with their ground state (6 atoms, 243 k-points, 1,536-point k-mesh for the field's response in a reduced basis, 3,872-point k-mesh for the sum of the electric susceptibility, 3×3×3 k-mesh for the exact exchange in that response): 34 min on 32 vCPUs (Intel Xeon).", "r²SCAN DFPT permittivity and Born charges with their ground state (6 atoms, 72 k-points): 63 s on 4 vCPUs (AMD EPYC).", "r²SCAN DFPT permittivity and Born charges with their ground state (6 atoms, 243 k-points, 1,125-point k-mesh for the density and further k-points of its own for the field's response): 4.5 min on 4 vCPUs (AMD EPYC).", "Together these used 20 vCPU-hours."]}}